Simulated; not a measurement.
{"formula": "TiVO3", "space_group": "R-3", "property": "magnetic ground state among collinear orders", "method": {"name": "r²SCAN+U (U = 1.4 eV on Ti and 1 eV on V)", "program": "dft", "known_error": "On oxides and halides with a U in our tests, it told rightly whether a magnet has a net moment or is an antiferromagnet in 158 of 184, missed measured ordered moments by 0.3 μB on average, and gave an order to 10 of 11 that really have none."}, "notes": ["The moments are spins alone, and a site's is that within a sphere whose radius is about 0.4 of its atom's shortest bond.", "In our tests on oxides, the gap in r²SCAN with a U missed measured ones by 0.5 eV on average, and was about as often too wide as too narrow."], "caution": "Some of these results are doubtful; see the notes after them.", "structure": {"cell": {"a": 5.081, "c": 14.08}, "sites": [["Ti", "6c", 0, 0, 0.1466], ["V", "6c", 0, 0, 0.3465], ["O", "18f", 0.0177, 0.3162, 0.7542]], "relaxed_in": "r²SCAN+U (U = 1.4 eV on Ti and 1 eV on V)", "starting_structure": "a calculated one from the Materials Project"}, "values": {"magnetic_order": "antiferromagnetic", "kind_of_order_is_decided_in_this_method": true, "net_moment_μB_per_formula_unit": 0.0, "site_moments_μB": {"V": [2.05, -2.05]}, "list_of_orders": [{"order": "the ground state's order (spins opposed in all of the V–V pairs at 2.99 Å and none at 4.22 Å)", "energy_meV_per_magnetic_atom": -197}, {"order": "spins opposed in all of the V–V pairs at 2.99 Å and all at 4.22 Å", "energy_meV_per_magnetic_atom": -192}, {"order": "spins opposed in 2/3 of the V–V pairs at 2.99 Å and none at 4.22 Å", "energy_meV_per_magnetic_atom": -130}, {"order": "spins opposed in 2/3 of the V–V pairs at 2.99 Å and all at 4.22 Å", "energy_meV_per_magnetic_atom": -129}, {"order": "parallel spins", "energy_meV_per_magnetic_atom": 0}]}, "ground_state": {"method": "r²SCAN+U", "program": "dft", "energy_above_hull_meV_per_atom": 0}, "notes_on_the_results": {"notes": ["By their coarse meshes of k-points, the list's energies can be several meV off.", "Spins are opposed in all of the V–V pairs at 2.96 Å.", "This is the lowest state found from nine collinear starts. The list's distances and energies, per V, are from rougher runs with fewer k-points, on the structure relaxed from parallel spins. With the two compared states relaxed and with the full k-points, this state lies 211 meV per V below parallel spins. The list leaves out further states, from −66 up."]}}